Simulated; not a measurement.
{"formula": "SrTiO3", "space_group": "Pm-3m", "property": "the optical frequencies, with the atoms that move in each", "method": {"name": "lattice dynamics at Γ, starting from the crystal as relaxed in vdW-DF2", "program": "VASP 6.6.1", "run_in": "vdW-DF2", "as_run": ["VASP calculated the vibrations at Γ from displacements in vdW-DF2, for the relaxed crystal."], "in_general": "The harmonic frequencies at the zone centre of the primitive cell are calculated in the ground state's own method and magnetic order, for a metal or an insulator. They leave out the longitudinal shift, anharmonicity and the rest of the zone, so they can't show that a crystal is stable. Against 15 or more crystals' measurements, r²SCAN's and HSE06's highest frequency was typically 2 or 3% off, more if soft. Our DFT code gives the force constants, or VASP the forces on displaced atoms, from which our own scripts take them. The scripts impose the crystal's symmetry and the acoustic sum rule, and find the modes.", "caveats": ["An imaginary frequency means that in vdW-DF2 the crystal would distort along that vibration."]}, "notes": ["VASP calculated the vibrations at Γ from displacements in vdW-DF2, for the relaxed crystal."], "caution": "Some of these results are doubtful; see the notes after them.", "values": {"lowest_optical_vibration_at_Γ_in_cm⁻¹": -149, "highest_vibration_at_Γ_without_the_longitudinal_shift_in_cm⁻¹": 502}, "structure": {"cell": {"a": 3.992}, "sites": [["Sr", "1a", 0, 0, 0], ["Ti", "1b", 0.5, 0.5, 0.5], ["O", "3c", 0, 0.5, 0.5]], "relaxed_in": "vdW-DF2", "starting_structure": "a measured one from the Crystallography Open Database"}, "notes_on_the_results": {"notes": ["Optical vibrations at Γ in cm⁻¹, each with the element that has the largest share of its kinetic energy: 149i (×3, 63% O), 149 (×3, 50% Sr), 237 (×3, 100% O), 502 (×3, 99% O). In a polar crystal these are the transverse frequencies.", "An imaginary frequency means that in vdW-DF2 the crystal would distort along that vibration. Moving the atoms along the vibration at 149i cm⁻¹ would lower the space group to P4mm, R3m or Amm2, or further, depending on how its components are combined.", "With an imaginary vibration, no element's frequency in step with its copies is given, nor the root mean square of all."]}, "run_times": {"this_calculation": ["VASP, vdW-DF2 forces in one displaced cell for Γ phonons, 4 runs (5 atoms, 256 k-points): 44 to 53 s each on 16 vCPUs, summing to 3.2 min."]}}